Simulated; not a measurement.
{"formula": "PbBi2CdO6", "space_group": "R3", "property": "lattice thermal conductivity", "of": {"temperature_K": 600}, "method": {"name": "the phonons' Boltzmann equation with three-phonon, four-phonon and isotope scattering, and wave-like tunnelling between branches, on forces from r²SCAN", "program": "The DFT code, phono3py 4.13 and FourPhonon 1.3, with our own scripts for the force constants", "known_error": "In our tests near 300 K, some in PBEsol, crystals that were too anharmonic for this method or had imaginary modes came out at 0.3 to 4 times the measured value."}, "notes": ["The crystal is taken as perfectly ordered, and any mixing of its elements on one kind of site, as in a solid solution, would usually lower the conductivity, and greatly if their masses differ widely.", "An element's sites are numbered in the order in which the structure lists them.", "Wavevectors q are in the reciprocal axes of the conventional cell.", "The vibrations are calculated without spin–orbit coupling, which can shift them with such heavy atoms.", "The remaining notes are on the crystal's structure and ground state.", "The gap of an oxide of Zn, Cd, In or tetravalent Sn in r²SCAN is often half the real one."], "caution": "Some of these results are doubtful; see the notes after them.", "values": {"conductivity_W_per_m_K": null}, "structure": {"cell": {"a": 5.972, "c": 14.832}, "sites": [["Pb", "3a", 0, 0, 0], ["Bi", "3a", 0, 0, 0.214], ["Bi", "3a", 0, 0, 0.7139], ["Cd", "3a", 0, 0, 0.4908], ["O", "9b", 0.0293, 0.749, 0.1082], ["O", "9b", 0.0301, 0.4177, 0.276]], "relaxed_in": "r²SCAN", "starting_structure": "a calculated one from the Alexandria database"}, "ground_state": {"method": "r²SCAN", "program": "dft", "energy_above_hull_meV_per_atom": 23, "magnetic_order": "none"}, "notes_on_the_results": {"notes": ["The conductivity isn't settled, since at 600 K the calculated widths of its phonons are on average 11.3% of their frequencies, and we trust this perturbation theory only up to 8%. The fitted force constants give no imaginary phonon.", "The solution itself came to 1.60 W/(m K), as a mean over directions. That and the figures below may be far off, and count as no values. In our tests, crystals that were too anharmonic mostly came out at 0.4 to 0.9 times their measured conductivities, but CuI at 4 times. The force constants were fitted to the forces in 142 randomly displaced supercells, with Born charges found by perturbation theory with r²SCAN.", "By direction, the solution came to 1.66 W/(m K) in the plane of a and b, and 1.48 along c.", "The heat capacity is 2.60 MJ/(m³ K). In displacements as large as classical thermal motion's, the cubic forces are 25% of the harmonic ones. The strongest bonds set that figure, which says little of a loosely held atom. Over all the modes, most of which carry little heat, the phonons' widths are on average 11.3% of their frequencies. Four-phonon collisions make 19% of the scattering of those that carry the heat.", "Half of the heat is carried by phonons below 38 cm⁻¹, and nine tenths below 128, in a spectrum that reaches 547. Half is carried by free paths of over 11 nm, in modes that hold 0.87% of the heat capacity. Half is carried by phonons that are faster than 1.8 km/s, and half by those that live longer than 5.8 ps. These medians follow whichever modes still carry the heat, so more scattering can raise them.", "By frequency, in steps of 25 cm⁻¹ from zero, the shares of the heat are 26, 42, 13, 4, 5, 3, 1, 1, 1 and 1%, with 4% above 250. By branch, counted from the lowest at each wavevector, the first 6 carry 19, 33, 25, 2, 1 and 4%, and the other 24 together 16%.", "These are the 8 modes with the largest shares of the heat on this mesh of 729 wavevectors, each with its number of equivalent wavevectors, its frequency, speed and lifetime, and their joint share: branch 3 at q = (1/9, 0, 0), ×6, 29 cm⁻¹, 4.1 km/s, 10 ps, 6.5%; branch 2 at q = (0, 1/9, 1/3), ×6, 20 cm⁻¹, 1.9 km/s, 32 ps, 4.2%; branch 2 at q = (1/9, 0, 0), ×6, 14 cm⁻¹, 1.8 km/s, 32 ps, 4.2%; branch 3 at q = (0, 0, 1/3), ×2, 24 cm⁻¹, 3.0 km/s, 24 ps, 3.3%; branch 2 at q = (1/9, 0, 1/3), ×6, 20 cm⁻¹, 1.9 km/s, 25 ps, 3.1%; branch 3 at q = (1/9, 0, 1/3), ×6, 38 cm⁻¹, 3.5 km/s, 6.3 ps, 2.8%; branch 3 at q = (0, 1/9, 1/3), ×6, 38 cm⁻¹, 3.7 km/s, 5.8 ps, 2.8%; branch 1 at q = (0, 1/9, 1/3), ×6, 19 cm⁻¹, 1.9 km/s, 22 ps, 2.7%. The modes nearest Γ also stand for the longer waves that the mesh misses, so their shares, and those of the lowest frequencies, depend on the mesh. The four-phonon rates are sampled at random, so the lifetime and share of a mode that is scattered mostly that way can be far off.", "It would be 15% higher without four-phonon scattering, the same with one isotope of each element, and the same by relaxation times, which treat every collision as resisting the flow. Tunnelling between modes gives 37% of it, or 0.60 W/(m K), which is left out of the shares of the heat above. Our own correction for the longest sound waves, which phono3py's mesh samples poorly, gives 9% of the conductivity. In grains of 100 nm, whose walls scatter every phonon, it is 1.43 W/(m K), or 89% as much. That includes 0.60 W/(m K) of tunnelling, which was calculated again with the walls' scattering added to the modes' widths. Of the heat in those grains, tunnelling aside, half is carried below 40 cm⁻¹ and nine tenths below 144, and the lowest three branches carry 73%. With tunnelling, the conductivity within such a grain is 1.49 W/(m K) along a, 1.49 along b and 1.30 along c. Tunnelling isn't calculated again for the mean values without four-phonon scattering and with one isotope of each element, but is held at 0.60 W/(m K).", "By the fitted force constants, the lowest optical mode at Γ is 79 cm⁻¹, moving the atoms mostly perpendicular to c, with 78% of its kinetic energy on Bi (51% on Bi1 and 27% on Bi2) and 13% on Pb; and the lowest mode of the waves that double the cell, at q = (1/2, 0, 1/2), is 41 cm⁻¹, with 57% of its kinetic energy on Bi (44% on Bi1 and 12% on Bi2), 21% on Pb and 12% on O. A mode can be low because its atoms are heavy, so these shares needn't show which atom is held most loosely.", "At 600 K its phonons are strongly damped. Heat then also shifts their frequencies, which is left out, and can change the value by a third or more.", "A separate calculation of its harmonic spectrum, by frozen waves, found no imaginary mode at its own wavevectors."]}, "run_times": {"this_property": ["Drawing of randomly displaced supercells: 2 s on 4 vCPUs (AMD EPYC).", "r²SCAN single point, 132 runs: from 11 s (30 atoms, 4 k-points) to 55 s (50 atoms, 4 k-points) on 4 vCPUs (Intel Xeon), summing to 61 min.", "r²SCAN single point, 14 runs (50 atoms): from 9 s (12 k-points) to 40 s (2×2×2 k-mesh) on 16 vCPUs, summing to 3.6 min.", "r²SCAN DFPT permittivity and Born charges with their ground state (10 atoms, 98 k-points, further k-points of its own for the field's response): 12 s on 16 vCPUs (Intel Xeon).", "phono3py and FourPhonon, phonon Boltzmann transport with three-phonon scattering and randomly sampled four-phonon processes, after a fit of force constants to given forces (10 atoms, 729 three-phonon q-points): 3.0 min on 16 vCPUs (Intel Xeon).", "Together these used 5.9 vCPU-hours."]}}